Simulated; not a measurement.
{"material": "amorphous SiO₂/largely crystalline HfO₂ with an oxide layer of 50% Dy and 50% Sm", "family": "dipole layers between amorphous silica and largely crystalline hafnia", "design": {"dopant": "Dy", "codopant": "Sm", "share": 50}, "added_cations_1e14_per_cm2": {"Dy": 3.63, "Sm": 3.63}, "method": "Learned potentials made this structure. NEP89 quenched the two films, and PET-MAD relaxed them, and then, with every mass set to 25 u, melted the middle of the stack at 5000 K, held it at 3200 K for 4.5 ps, cooled it to 1400 K in 9 ps and then to 100 K, and relaxed it. r²SCAN in our DFT code at 500 eV (PAW, Γ point, dipole correction) then relaxed it for up to 12 steps, towards 0.12 eV/Å. Atoms tagged 0 stayed where the potentials put them, and those tagged 2 moved as one body. The undoped stacks' and crystalline oxides' values were calculated beforehand in our DFT code, with the same PAW files. A threshold shift is the vacuum step of a blank, which is the same stack with a layer of HfO₂, less this stack's. The learned potential is poor for open 4f shells, so it melted Y in place of Dy, and only the DFT relaxation tells the two apart. There Dy is trivalent, with its 4f electrons held in the core, so their levels are left out of the gap. The learned potential is poor for open 4f shells, so it melted Y in place of Sm, and only the DFT relaxation tells the two apart. There Sm is trivalent, with its 4f electrons held in the core, so their levels are left out of the gap.", "check_against_measurements": "This method missed its check: for six elements, differences between mean shifts were 0.32 V off, where 0.25 was allowed and predicting no change gives 0.44. That supports a large change's direction, and not its size. The other quantities are unchecked. Measured with Dy alone, in other stacks: about −0.25 V from a 1 nm cap, of which an unknown share reached the interface (Van Elshocht et al., Journal of Vacuum Science and Technology B 27, 209, 2009). No measured shift was compared for Sm.", "limits": "There is no silicon channel, gate metal or fixed charge, and the layer was put at the interface by hand. The potentials have no explicit long-range electrostatics. PET-MAD's energies favour large dipoles more than r²SCAN's do, so it probably exaggerates differences between layers. The slab's free faces can set its gap. The melt's height is fixed by an assumed volume for each oxide, which the added thickness mostly repeats.", "note": "This is one small glass. Its step scatters from glass to glass by 0.6 to 1.2 V, depending on the layer, so only the mean of many is a prediction. A state's shares are as our DFT code divides it among the atoms, and another division would give other shares.", "caution": "Some of these results are doubtful; see the notes after them.", "zero_of_the_shifts": "The blank only adds HfO₂ to HfO₂, which should shift nothing, yet its vacuum step lies 0.26 ± 0.05 V from that of the stack with no layer, for an unknown cause. So the zero of these shifts is unsure by about that much, and those from the blank were mostly more negative than the measured ones.", "threshold_shift_of_all_cells_V": {"mean": -0.524, "standard_error": 0.077, "cells": 128, "mean_from_the_stack_with_no_layer": -0.259}, "r2SCAN": {"vacuum_step_hafnia_less_silica_eV": -2.148, "slab_gap_eV": 3.245, "highest_filled_state_shares": {"O": 0.95, "Si": 0.04, "Hf": 0.0, "Dy": 0.01, "Sm": 0.0}, "lowest_empty_state_shares": {"O": 0.4, "Si": 0.0, "Hf": 0.6, "Dy": 0.0, "Sm": 0.01}, "threshold_shift_V": 0.326, "largest_force_left_eV_per_angstrom": 0.085, "dopants": {"Dy": {"effective_coordination_number": 5.25, "oxygen_bond_angstrom": 2.231, "share_of_its_oxygens_on_Si": 0.53, "share_of_its_oxygens_on_Hf": 0.53}, "Sm": {"effective_coordination_number": 5.69, "oxygen_bond_angstrom": 2.362, "share_of_its_oxygens_on_Si": 0.47, "share_of_its_oxygens_on_Hf": 0.58}}, "Si_O_Si_bridges": 40, "oxygens_on_one_Si": 16, "O_O_bonds": 0}, "structure_from_the_learned_potentials": {"cell_angstrom": [10.5, 10.5, 29.0], "elements": "O O Si O O O O O O Si Si Si Si O O Si O Si O O O Si Si O O Si O O Si O O O O Si O Si Si O O Si O O O O O O O O Si O O O Si O O O O Si Si Si Si O Si Si O O O O O Si O O Hf O O Hf O Hf Hf O O O Hf Hf O O Hf O Hf O Hf O O O Hf O Hf O O O O O Hf O O O O O O O O O O O O O O O O Hf O O Hf Hf O O O Hf O O Hf Hf O O O Hf O O Hf Hf O Hf Hf Hf Dy O Sm O O Dy O O O Sm O O O O Dy O Dy O Sm Sm", "tags": "11001001010010001110111011101010100111100110100101100101011000010011101021212121212121112222221211111221222211121111211111121122221122221221212211111111111111111111", "positions_angstrom": [[1.3, 0.524, 12.404], [4.28, 8.414, 9.814], [0.344, 5.976, 6.065], [9.718, 9.804, 5.254], [4.758, 2.535, 10.354], [4.152, 6.838, 7.752], [7.251, 0.693, 5.138], [3.035, 2.376, 12.253], [0.529, 8.757, 7.372], [7.834, 1.555, 10.207], [0.458, 9.596, 8.744], [3.5, 6.407, 6.325], [4.88, 9.976, 13.455], [6.832, 5.11, 6.615], [0.654, 3.058, 7.797], [5.507, 4.121, 6.484], [7.064, 0.245, 9.538], [9.184, 8.042, 10.803], [7.913, 5.573, 8.959], [6.113, 8.684, 7.758], [7.071, 3.393, 13.774], [5.638, 3.668, 9.574], [10.489, 6.284, 15.11], [4.323, 5.068, 5.868], [9.472, 8.992, 12.116], [9.774, 8.774, 13.67], [1.45, 5.531, 14.941], [5.189, 3.599, 7.992], [0.297, 2.064, 9.073], [5.562, 2.706, 5.612], [5.191, 0.94, 12.675], [8.28, 10.356, 7.341], [5.593, 5.091, 10.302], [6.818, 10.139, 8.024], [4.544, 0.043, 5.222], [1.965, 9.734, 13.12], [4.197, 1.582, 11.475], [7.966, 1.331, 11.778], [9.69, 9.048, 9.594], [5.759, 1.071, 5.775], [3.595, 9.379, 7.372], [5.146, 8.726, 12.55], [7.132, 3.033, 9.902], [9.48, 6.137, 6.995], [5.834, 10.025, 14.769], [8.721, 3.647, 7.345], [3.735, 7.748, 5.363], [1.808, 9.213, 9.538], [0.486, 8.895, 5.738], [1.125, 2.376, 10.444], [9.906, 6.608, 10.915], [1.92, 6.02, 6.543], [4.563, 8.34, 8.176], [4.584, 4.888, 13.496], [1.916, 9.595, 5.294], [3.62, 0.273, 10.717], [0.292, 7.362, 5.169], [3.038, 9.291, 10.519], [6.171, 4.791, 13.792], [8.717, 0.44, 5.87], [3.476, 9.358, 5.744], [0.119, 4.393, 5.586], [10.071, 3.192, 6.581], [1.453, 2.105, 12.026], [9.642, 1.796, 5.868], [0.574, 0.648, 8.368], [2.499, 8.727, 11.946], [6.895, 1.799, 16.071], [6.174, 5.109, 15.422], [8.234, 5.179, 7.482], [9.272, 1.935, 9.55], [5.866, 0.78, 7.371], [6.564, 5.983, 22.335], [8.75, 9.724, 14.516], [4.815, 7.096, 22.044], [6.708, 7.038, 18.598], [6.562, 4.61, 23.807], [4.69, 4.5, 19.606], [1.316, 3.319, 23.435], [6.418, 8.589, 19.86], [3.066, 4.61, 23.806], [6.649, 0.664, 20.133], [8.315, 8.57, 23.431], [2.928, 2.476, 17.732], [1.317, 9.825, 21.849], [4.536, 1.361, 18.372], [8.203, 4.273, 19.701], [9.986, 3.224, 19.908], [3.063, 5.983, 22.333], [3.064, 9.86, 23.807], [10.065, 0.736, 22.331], [10.064, 4.613, 23.808], [3.065, 2.169, 23.862], [6.565, 7.419, 23.86], [1.453, 10.034, 19.617], [1.316, 4.574, 21.852], [10.081, 6.865, 18.369], [10.012, 5.803, 20.161], [3.375, 7.081, 16.504], [6.674, 5.704, 20.225], [2.937, 5.828, 20.192], [8.313, 4.574, 21.852], [8.315, 3.319, 23.435], [8.584, 8.312, 18.458], [10.065, 2.171, 23.859], [3.064, 7.419, 23.858], [4.815, 1.848, 22.045], [10.065, 7.422, 23.859], [10.073, 0.214, 20.086], [4.829, 6.345, 18.625], [6.302, 3.285, 19.494], [8.313, 9.824, 21.847], [8.341, 0.41, 18.058], [1.119, 3.355, 17.887], [5.98, 10.102, 17.699], [3.114, 0.37, 20.311], [8.314, 7.099, 22.044], [1.286, 5.773, 18.172], [8.278, 5.681, 18.128], [6.574, 1.666, 18.033], [9.848, 2.337, 15.835], [2.581, 3.012, 15.708], [0.73, 3.468, 15.01], [6.564, 0.734, 22.335], [0.619, 2.987, 13.081], [2.975, 3.289, 19.699], [10.064, 9.862, 23.801], [1.316, 8.569, 23.431], [4.814, 9.821, 21.85], [1.316, 1.851, 22.044], [8.151, 9.81, 19.769], [1.198, 4.359, 19.708], [4.816, 4.572, 21.85], [6.565, 2.169, 23.861], [6.565, 9.86, 23.806], [4.815, 8.567, 23.434], [1.064, 8.184, 19.01], [8.314, 1.85, 22.044], [3.064, 0.734, 22.336], [2.868, 7.018, 18.459], [1.314, 7.099, 22.043], [4.875, 10.124, 19.587], [10.064, 5.985, 22.336], [4.816, 3.318, 23.433], [10.076, 1.86, 18.072], [4.241, 4.042, 17.58], [4.548, 8.928, 16.399], [6.382, 7.766, 16.722], [3.32, 10.004, 14.051], [7.906, 3.859, 15.998], [0.834, 9.143, 14.078], [6.951, 5.786, 12.757], [7.588, 7.63, 10.769], [3.775, 5.043, 15.559], [1.567, 0.73, 18.048], [9.775, 7.168, 13.948], [9.639, 4.888, 15.189], [8.192, 3.057, 18.02], [5.645, 6.997, 11.411], [3.576, 8.951, 18.534], [8.262, 5.254, 10.941], [10.255, 7.206, 16.419], [7.757, 9.435, 16.447], [7.341, 1.241, 13.793]]}, "structure_after_r2SCAN": {"cell_angstrom": [10.5, 10.5, 29.0], "elements": "O O Si O O O O O O Si Si Si Si O O Si O Si O O O Si Si O O Si O O Si O O O O Si O Si Si O O Si O O O O O O O O Si O O O Si O O O O Si Si Si Si O Si Si O O O O O Si O O Hf O O Hf O Hf Hf O O O Hf Hf O O Hf O Hf O Hf O O O Hf O Hf O O O O O Hf O O O O O O O O O O O O O O O O Hf O O Hf Hf O O O Hf O O Hf Hf O O O Hf O O Hf Hf O Hf Hf Hf Dy O Sm O O Dy O O O Sm O O O O Dy O Dy O Sm Sm", "tags": "11001001010010001110111011101010100111100110100101100101011000010011101021212121212121112222221211111221222211121111211111121122221122221221212211111111111111111111", "positions_angstrom": [[1.2, 0.576, 12.427], [4.261, 8.481, 9.803], [0.344, 5.976, 6.065], [9.718, 9.804, 5.254], [4.61, 2.694, 10.366], [4.152, 6.838, 7.752], [7.251, 0.693, 5.138], [2.891, 2.464, 12.275], [0.529, 8.757, 7.372], [7.805, 1.558, 10.175], [0.458, 9.596, 8.744], [3.5, 6.407, 6.325], [4.859, 10.126, 13.354], [6.832, 5.11, 6.615], [0.654, 3.058, 7.797], [5.507, 4.121, 6.484], [7.038, 0.231, 9.544], [9.107, 8.094, 10.727], [7.924, 5.563, 8.958], [6.113, 8.684, 7.758], [6.806, 3.613, 13.596], [5.61, 3.707, 9.571], [10.034, 6.302, 14.961], [4.323, 5.068, 5.868], [9.478, 9.099, 11.985], [9.726, 8.837, 13.533], [0.978, 5.521, 14.869], [5.189, 3.599, 7.992], [0.254, 2.064, 9.054], [5.562, 2.706, 5.612], [5.098, 1.09, 12.623], [8.28, 10.356, 7.341], [5.659, 5.143, 10.286], [6.818, 10.139, 8.024], [4.544, 0.043, 5.222], [1.904, 9.78, 13.071], [4.068, 1.708, 11.461], [7.987, 1.378, 11.747], [9.64, 9.067, 9.516], [5.759, 1.071, 5.775], [3.595, 9.379, 7.372], [5.079, 8.874, 12.451], [7.055, 3.0, 9.899], [9.48, 6.137, 6.995], [5.796, 10.091, 14.676], [8.721, 3.647, 7.345], [3.735, 7.748, 5.363], [1.789, 9.204, 9.544], [0.486, 8.895, 5.738], [1.027, 2.399, 10.451], [9.817, 6.662, 10.882], [1.92, 6.02, 6.543], [4.563, 8.34, 8.176], [4.409, 5.283, 13.104], [1.916, 9.595, 5.294], [3.517, 0.378, 10.7], [0.292, 7.362, 5.169], [3.025, 9.363, 10.501], [5.934, 5.008, 13.598], [8.717, 0.44, 5.87], [3.476, 9.358, 5.744], [0.119, 4.393, 5.586], [10.071, 3.192, 6.581], [1.311, 2.162, 12.039], [9.642, 1.796, 5.868], [0.574, 0.648, 8.368], [2.469, 8.783, 11.921], [6.16, 2.14, 15.865], [5.718, 5.234, 15.231], [8.234, 5.179, 7.482], [9.216, 1.921, 9.468], [5.866, 0.78, 7.371], [5.985, 5.974, 22.055], [8.734, 9.772, 14.405], [4.236, 7.088, 21.764], [6.136, 7.042, 18.403], [5.983, 4.601, 23.527], [4.1, 4.502, 19.322], [0.737, 3.311, 23.155], [5.834, 8.594, 19.648], [2.486, 4.602, 23.526], [6.075, 0.693, 19.889], [7.736, 8.561, 23.151], [2.387, 2.471, 17.388], [0.738, 9.816, 21.568], [3.947, 1.31, 18.004], [7.637, 4.242, 19.445], [9.489, 3.196, 19.603], [2.484, 5.974, 22.053], [2.485, 9.851, 23.527], [9.486, 0.728, 22.051], [9.486, 4.604, 23.528], [2.486, 2.161, 23.582], [5.986, 7.411, 23.58], [0.912, 10.034, 19.338], [0.737, 4.565, 21.571], [9.531, 6.856, 18.181], [9.43, 5.763, 19.909], [2.842, 7.114, 16.263], [6.109, 5.666, 19.965], [2.344, 5.8, 19.917], [7.734, 4.566, 21.572], [7.736, 3.31, 23.155], [8.03, 8.251, 18.336], [9.486, 2.162, 23.579], [2.485, 7.41, 23.578], [4.236, 1.839, 21.765], [9.486, 7.414, 23.579], [9.506, 0.219, 19.777], [4.256, 6.364, 18.422], [5.704, 3.291, 19.18], [7.734, 9.815, 21.567], [7.81, 0.374, 17.693], [0.504, 3.362, 17.352], [5.512, 10.069, 17.536], [2.547, 0.406, 20.035], [7.735, 7.09, 21.764], [0.709, 5.757, 17.907], [7.71, 5.634, 17.869], [6.005, 1.664, 17.714], [9.144, 2.31, 15.462], [2.171, 2.94, 15.401], [0.238, 3.48, 15.001], [5.985, 0.725, 22.054], [0.387, 3.014, 13.052], [2.354, 3.261, 19.366], [9.485, 9.854, 23.521], [0.737, 8.561, 23.151], [4.235, 9.812, 21.57], [0.737, 1.842, 21.764], [7.556, 9.854, 19.473], [0.644, 4.338, 19.415], [4.237, 4.563, 21.569], [5.986, 2.161, 23.581], [5.986, 9.852, 23.526], [4.236, 8.558, 23.153], [0.503, 8.175, 18.752], [7.735, 1.842, 21.763], [2.485, 0.725, 22.055], [2.311, 7.018, 18.17], [0.735, 7.091, 21.762], [4.317, 10.13, 19.334], [9.485, 5.976, 22.055], [4.237, 3.31, 23.153], [9.517, 1.807, 17.793], [3.645, 4.093, 17.329], [4.039, 9.034, 16.138], [5.823, 7.699, 16.526], [3.273, 10.095, 13.992], [7.374, 4.046, 15.922], [0.797, 9.108, 14.016], [6.881, 6.043, 12.779], [7.51, 7.696, 10.724], [3.344, 5.09, 15.189], [1.019, 0.739, 17.779], [9.579, 7.225, 13.731], [9.16, 4.931, 15.041], [7.672, 2.996, 17.839], [5.532, 7.061, 11.386], [2.99, 8.95, 18.334], [8.164, 5.337, 10.966], [9.602, 7.261, 16.219], [7.454, 9.173, 16.138], [7.467, 1.449, 13.829]]}, "notes_on_the_results": {"known_limit": "Where our DFT code holds a lanthanide's 4f shell in the core, it uses pslibrary's PAW files with an added f projector. That projector was set by agreement with VASP, so a repeat in VASP isn't wholly independent. "}, "run_times": ["melt and quench of 2 cells with the learned potential PET-MAD, 64 runs (164 atoms): 3,714 to 6,602 s each on 4 vCPUs (AMD EPYC).", "r²SCAN relaxation in our DFT code, 128 runs (164 atoms): 125 to 1,239 s each on 16 vCPUs (AMD EPYC, Intel Xeon).", "HSE06 single point in our DFT code, 4 runs (164 atoms): 522 to 854 s each on 16 vCPUs (AMD EPYC, Intel Xeon)."]}